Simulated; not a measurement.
{"formula": "Y4GeAs2Se", "space_group": "P2/m", "property": "electric field gradients and quadrupole couplings", "method": {"name": "r²SCAN", "program": "dft", "known_error": "In our tests on 74 crystals, 83 quadrupole couplings of various elements lay typically 10% from the measured ones, and within 25% four times in five, though small ones can be far off."}, "notes": ["The gradients are for atoms at rest. Vzz is the tensor's principal value of largest size. A coupling is the size of eQVzz/h, for the isotope's tabulated quadrupole moment Q (Stone, IAEA, INDC(NDS)-0833, 2021). A site's number counts its element's sites in the structure's order."], "caution": "Some of these results are doubtful; see the notes after them.", "values": {"sites": {"Y1": {"Vzz_1e21_V_per_m2": -4.5, "asymmetry": 0.06}, "Y2": {"Vzz_1e21_V_per_m2": 3.71, "asymmetry": 0.06}, "Ge": {"Vzz_1e21_V_per_m2": 1.92, "asymmetry": 0.8, "isotope": "73Ge", "quadrupole_coupling_size_MHz": 9.1, "highest_NQR_line_MHz": 1.44}, "As1": {"Vzz_1e21_V_per_m2": 1.11, "asymmetry": 0.75, "Vzz_axis": "at 47° to its shortest bond (to Y)", "isotope": "75As", "quadrupole_coupling_size_MHz": 8.35, "highest_NQR_line_MHz": 4.55}, "As2": {"Vzz_1e21_V_per_m2": 1.21, "asymmetry": 0.75, "Vzz_axis": "at 75° to its shortest bond (to Y)", "isotope": "75As", "quadrupole_coupling_size_MHz": 9.09, "highest_NQR_line_MHz": 4.96}, "Se": {"Vzz_1e21_V_per_m2": -2.52, "asymmetry": 0.2}}}, "structure": {"cell": {"a": 7.139, "b": 4.112, "c": 7.153, "beta": 109.23}, "sites": [["Y", "2m", 0.2556, 0, 0.7599], ["Y", "2n", 0.2512, 0.5, 0.2463], ["Ge", "1a", 0, 0, 0], ["As", "1e", 0.5, 0.5, 0], ["As", "1g", 0.5, 0, 0.5], ["Se", "1f", 0, 0.5, 0.5]], "relaxed_in": "r²SCAN", "starting_structure": "a calculated one from the Alexandria database"}, "ground_state": {"method": "r²SCAN", "program": "dft", "energy_above_hull_meV_per_atom": 12, "magnetic_order": "none"}, "notes_on_the_results": {"notes": ["By Löwdin's projections, As1's p orbital along the axis of Vzz holds 1.36 electrons, and the two across it 1.36 each on average; As2's p orbital along the axis of Vzz holds 1.36 electrons, and the two across it 1.35 each on average. These counts move charge from anions to cations, so they compare only between sites with like neighbours, and to about 0.03 electron. In our tests an imbalance of under 0.2 electron followed the gradient poorly.", "At Y1, Y2, Ge and Se, a coarser mesh of k-points may change the gradient by up to a quarter, or by 0.04 × 10²¹ V/m² where it is small.", "Where the asymmetry is near 1, Vzz's sign and axis say little."]}, "run_times": {"this_property": ["r²SCAN single point with electric field gradients, 2 runs (8 atoms): 19 s (960 k-points) and 40 s (1,920 k-points) on 16 vCPUs (AMD EPYC).", "r²SCAN single point (8 atoms, 420 k-points): 20 s on 16 vCPUs (Intel Xeon).", "Together these used 21 vCPU-minutes."]}}